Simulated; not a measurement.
{"material": "amorphous Co₆₃Zr₁₄Ta₁₂Fe₁₁", "nominal_atomic_percent": {"Co": 63.0, "Fe": 11.0, "Ta": 12.0, "Zr": 14.0}, "how_its_cells_were_made": "The learned potential PET-OMat-S 1.0 cooled 4 melts of about 100 atoms (starting temperature 1800 to 2000 K) at 14 to 16 K/ps, with its pressure corrected to DFT's, to 45% of their starting temperature, and then to 300 K in a few ps. VASP, in r²SCAN at one k-point, with collinear spin from a ferromagnetic start, then relaxed each glass's atoms and volume at 0 K. So fast a quench leaves more disorder than a real glass has, and the composition may really crystallise or unmix.", "cell": "Number 2 of 4. One cell's values scatter about the glass's.", "atoms_in_the_cell": {"Co": 64, "Fe": 11, "Ta": 12, "Zr": 14}, "structure": {"method": "A learned potential's quench, relaxed in r²SCAN by VASP.", "cubic_cell_side_angstrom": 11.039, "positions_angstrom": {"Co": [[9.48, 6.25, 7.67], [5.08, 7.4, 0.87], [3.6, 5.42, 1.13], [7.85, 0.28, 2.38], [4.97, 1.85, 10.39], [8.52, 3.73, 10.87], [0.71, 6.27, 2.41], [1.19, 1.32, 10.07], [5.98, 9.59, 3.13], [9.98, 1.37, 10.65], [0.54, 7.24, 8.89], [2.38, 2.89, 4.04], [10.96, 2.68, 4.02], [0.38, 7.77, 0.62], [7.25, 7.64, 7.7], [5.43, 5.63, 4.91], [7.09, 6.2, 0.36], [3.03, 0.23, 2.69], [0.31, 9.3, 9.93], [8.06, 6.2, 4.02], [8.62, 2.19, 4.19], [7.77, 2.6, 6.48], [10.22, 0.21, 3.41], [4.12, 0.74, 4.6], [2.31, 8.99, 5.66], [9.27, 7.41, 1.93], [8.83, 7.62, 5.77], [10.72, 9.39, 5.29], [2.45, 7.36, 7.59], [6.96, 9.69, 9.02], [3.85, 2.84, 2.01], [3.24, 5.09, 3.42], [1.25, 1.2, 7.59], [1.03, 9.77, 7.37], [0.91, 3.01, 6.18], [6.88, 2.66, 2.36], [3.21, 0.6, 0.21], [4.92, 9.99, 5.58], [3.13, 10.93, 6.87], [4.7, 5.69, 10.09], [1.78, 3.28, 8.49], [3.29, 2.28, 6.51], [1.77, 9.89, 0.76], [0.62, 5.1, 7.43], [1.27, 4.04, 2.06], [4.09, 9.45, 1.43], [6.93, 2.77, 8.8], [0.89, 4.97, 4.55], [7.26, 9.9, 6.64], [4.01, 7.43, 5.65], [2.6, 7.55, 1.85], [7.97, 4.84, 2.0], [5.67, 5.02, 2.61], [4.53, 7.14, 3.17], [2.34, 10.3, 9.24], [8.93, 10.16, 9.96], [3.26, 1.31, 8.87], [5.0, 10.26, 10.36], [9.93, 4.69, 3.21], [10.64, 0.18, 8.76], [10.51, 5.2, 9.53], [7.4, 4.06, 4.42], [10.07, 5.29, 0.91], [2.16, 7.05, 4.17]], "Fe": [[2.55, 5.47, 8.98], [3.58, 9.23, 3.73], [8.24, 0.64, 8.1], [10.29, 7.01, 4.01], [0.12, 3.4, 10.97], [1.38, 5.68, 0.07], [5.11, 6.27, 7.54], [6.05, 7.61, 9.76], [6.83, 7.29, 2.48], [7.43, 5.73, 6.26], [5.89, 3.99, 6.7]], "Ta": [[5.33, 0.72, 1.81], [9.71, 4.4, 5.73], [0.84, 9.09, 3.13], [2.77, 3.32, 10.88], [8.65, 9.22, 3.71], [5.88, 3.8, 0.33], [6.96, 9.31, 0.81], [6.82, 0.39, 4.64], [4.49, 3.65, 8.64], [6.34, 8.03, 5.16], [0.46, 7.17, 6.15], [9.38, 2.43, 1.87]], "Zr": [[1.51, 0.51, 4.91], [7.41, 5.15, 8.89], [5.04, 3.01, 4.39], [2.97, 4.9, 6.17], [1.14, 1.42, 1.79], [2.94, 7.95, 10.28], [5.55, 1.02, 7.47], [9.92, 2.92, 8.46], [9.95, 10.19, 1.07], [9.55, 9.07, 7.7], [9.08, 7.47, 10.3], [7.4, 1.15, 10.72], [4.59, 9.0, 7.83], [9.76, 0.78, 6.02]]}}, "density": {"method": "The volume that VASP's r²SCAN gave after the learned potential's quench.", "known_error": "Against 31 measured amorphous metals it was 3% high on average, and its root-mean-square error in a change was 9%.", "g_per_cm3": 9.67}}